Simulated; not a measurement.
{"formula": "La2MnRh3As4", "space_group": "P-4m2", "property": "Bader charges", "method": {"name": "r²SCAN, with Bader's analysis of the density", "program": "our DFT code", "known_error": "In our tests on over 100 crystals, our DFT code's and VASP's mean charges of an element differed by 0.01 e in the median, and by about 0.3 e at most, in perchlorates, where our DFT code's match a calculation with all the electrons."}, "notes": ["Sites are numbered by element in the order of the structure's list, and are given only where an element's atoms differ by 0.05 e or more.", "A Bader charge is not an oxidation state: in a salt it's usually smaller, and in an alloy it also counts how the atoms share the space.", "Our own script averages the atoms' charges, and gives any maximum of the density on a bond between two like atoms of a non-metal or metalloid to those atoms.", "Electrons between the atoms, as in an electride, count as an atom's unless the density has a maximum there.", "The remaining notes are on the crystal's structure and ground state.", "r²SCAN can give a metal moments that are too large, or that the real one lacks, and can choose the wrong order."], "caution": "The crystal's structure or ground state is in some doubt; see the notes after the results.", "structure": {"cell": {"a": 4.331, "c": 10.12}, "sites": [["La", "2g", 0, 0.5, 0.2603], ["Mn", "1a", 0, 0, 0], ["Rh", "1b", 0.5, 0.5, 0], ["Rh", "2g", 0, 0.5, 0.6136], ["As", "1c", 0.5, 0.5, 0.5], ["As", "1d", 0, 0, 0.5], ["As", "2g", 0, 0.5, 0.8608]], "relaxed_in": "r²SCAN", "starting_structure": "a calculated one from the Alexandria database"}, "values": {"mean_charges_e": {"La": 1.59, "Mn": 0.74, "Rh": -0.58, "As": -0.54}, "charges_of_unlike_sites_e": {"As1": -0.23, "As2": -0.23, "As3": -0.86}, "mean_basin_volumes_Å3": {"La": 21.2, "Mn": 13.4, "Rh": 18.9, "As": 19.3}}, "ground_state": {"method": "r²SCAN", "program": "our DFT code", "energy_above_hull_meV_per_atom": 22, "magnetic_order": "antiferromagnetic"}, "notes_on_the_results": {"notes": ["The remaining notes are on the crystal's structure and ground state.", "A non-collinear magnetic order, of which none was calculated, is likely to be lower."]}, "run_times": {"this_property": ["Our DFT code, r²SCAN single point with Bader charges (40 atoms, 128 k-points, spin-polarised): 6.4 min on 16 vCPUs (AMD EPYC)."]}}